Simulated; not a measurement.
{"material": "amorphous P₀.₉Ta₀.₁O₂.₅ on GaN", "family": "amorphous insulators on GaN and silicon carbide", "design": {"channel": "GaN", "host": "P", "guest": "Ta", "share": 0.1, "nitrogen": 0}, "what": "one periodic stack of amorphous P₀.₉Ta₀.₁O₂.₅ and GaN(0001), with two interfaces", "formula": "Ga120Ta3H18N120O89P29", "method": "Quenched from the melt with the learned potential PET-MAD, and partly relaxed in r²SCAN with the channel's inner planes held. The barriers use this stack's line-up, HSE06 edges for the channel, and dielectric-dependent PBE0 edges for the vibrating glass. The channel is two mirrored halves, whose backs are capped with hydrogen and face each other across a gap.", "check_against_measurements": {"summary": "Barriers for holes were compared with 18 photoemission values from three groups, mostly of simple oxides on GaN. A change of insulator within one group's values was 0.63 eV off, against 1.03 eV for predicting no change, but among the metal oxides alone it was hardly better than predicting no change. Barriers for electrons failed the same check (1.6 eV off, no better than no change), and oxynitrides, the interface's own dipole and the other properties are unchecked.", "properties": {"barrier for holes": {"bar": "missed, with an error in a change of 0.63 eV, where 0.5 was allowed and predicting no change gives 1.03", "least_change_taken_as_resolved": "0.65 eV"}}, "failed": {"barrier for electrons": "an error in a change of 1.63 eV, against a bar of 0.50 and 1.60 for predicting no change"}}, "known_limit": "Against 12 measured cases on GaN and SiC, ten of this method's conduction edges were within about 0.8 eV, as often high as low. MgO's was about 3 eV too low, and that of an oxide of Al and Ti 1.5 eV too high. So a change in the barrier for electrons between insulators was no better than predicting none.", "caveats": ["By our own rule, a cell is partly crystallised if its cations' strongest Bragg peak is over half a perfect crystal's. Glassy ones have 0.15 to 0.4 of it, and some lie between.", "The hybrid's gaps of these glasses can miss those of real films by about 2 eV either way. Silica's is 9.9 eV against a measured 8.9 (Afanas'ev and Stesmans, 2000), and MgO's barriers on GaN are 2.3 eV for holes and 0.1 for electrons, against a measured 1.2 and 2.8 (Supardan and colleagues, 2019)."], "quench_ps": 13.8, "partly_crystallised": false, "strongest_bragg_peak_of_the_cations": 0.253, "barriers_ev": {"electrons": null, "holes": null}, "r2scan_gap_at_one_k_point_ev": 0.077, "largest_force_left_ev_angstrom": 0.221, "structure_from_learned_potential": {"lattice_angstrom": [[9.567, 5.524, 0.0], [-9.567, 5.524, 0.0], [0.0, 0.0, 50.362]], "sites_fractional": [["Ga", 0.0021, 0.4983, 0.5566], ["Ga", 0.1653, 0.8266, 0.5567], ["Ga", 0.0035, 0.0001, 0.5572], ["Ga", 0.1679, 0.3303, 0.556], ["Ga", 0.3335, 0.6655, 0.553], ["Ga", 0.331, 0.1653, 0.5556], ["Ga", 0.5053, 0.5005, 0.5577], ["Ga", 0.6643, 0.8303, 0.5547], ["Ga", 0.4998, 0.9986, 0.5572], ["Ga", 0.6624, 0.3262, 0.5574], ["Ga", 0.8307, 0.6662, 0.5576], ["Ga", 0.8338, 0.1612, 0.5562], ["N", 0.1639, 0.6627, 0.5421], ["N", 0.332, 0.9967, 0.5452], ["N", 0.1655, 0.1641, 0.5426], ["N", 0.3366, 0.4972, 0.5447], ["N", 0.4999, 0.8355, 0.5432], ["N", 0.5002, 0.3313, 0.5445], ["N", 0.6664, 0.6658, 0.5433], ["N", 0.8349, 0.9952, 0.5443], ["N", 0.6677, 0.1636, 0.5444], ["N", 0.8311, 0.4962, 0.5465], ["N", 1.0, 0.831, 0.5455], ["N", 0.9993, 0.3301, 0.5449], ["Ga", 0.1657, 0.6664, 0.5044], ["Ga", 0.3331, 0.9993, 0.5057], ["Ga", 0.1663, 0.166, 0.5047], ["Ga", 0.3342, 0.4989, 0.5054], ["Ga", 0.5003, 0.8346, 0.5047], ["Ga", 0.5001, 0.3334, 0.5056], ["Ga", 0.6665, 0.6662, 0.5051], ["Ga", 0.8342, 0.9994, 0.5053], ["Ga", 0.6667, 0.1663, 0.5055], ["Ga", 0.833, 0.4996, 0.5062], ["Ga", 1.0, 0.8332, 0.506], ["Ga", 0.0001, 0.3331, 0.5055], ["N", 0.0, 0.5, 0.4928], ["N", 0.1667, 0.8333, 0.4928], ["N", 0.0, 0.0, 0.4928], ["N", 0.1667, 0.3333, 0.4928], ["N", 0.3333, 0.6667, 0.4928], ["N", 0.3333, 0.1667, 0.4928], ["N", 0.5, 0.5, 0.4928], ["N", 0.6667, 0.8333, 0.4928], ["N", 0.5, 0.0, 0.4928], ["N", 0.6667, 0.3333, 0.4928], ["N", 0.8333, 0.6667, 0.4928], ["N", 0.8333, 0.1667, 0.4928], ["Ga", 0.0, 0.5, 0.454], ["Ga", 0.1667, 0.8333, 0.454], ["Ga", 0.0, 0.0, 0.454], ["Ga", 0.1667, 0.3333, 0.454], ["Ga", 0.3333, 0.6667, 0.454], ["Ga", 0.3333, 0.1667, 0.454], ["Ga", 0.5, 0.5, 0.454], ["Ga", 0.6667, 0.8333, 0.454], ["Ga", 0.5, 0.0, 0.454], ["Ga", 0.6667, 0.3333, 0.454], ["Ga", 0.8333, 0.6667, 0.454], ["Ga", 0.8333, 0.1667, 0.454], ["N", 0.1667, 0.6667, 0.4413], ["N", 0.3333, 1.0, 0.4413], ["N", 0.1667, 0.1667, 0.4413], ["N", 0.3333, 0.5, 0.4413], ["N", 0.5, 0.8333, 0.4413], ["N", 0.5, 0.3333, 0.4413], ["N", 0.6667, 0.6667, 0.4413], ["N", 0.8333, 1.0, 0.4413], ["N", 0.6667, 0.1667, 0.4413], ["N", 0.8333, 0.5, 0.4413], ["N", 0.0, 0.8333, 0.4413], ["N", 1.0, 0.3333, 0.4413], ["Ga", 0.1667, 0.6667, 0.4024], ["Ga", 0.3333, 1.0, 0.4024], ["Ga", 0.1667, 0.1667, 0.4024], ["Ga", 0.3333, 0.5, 0.4024], ["Ga", 0.5, 0.8333, 0.4024], ["Ga", 0.5, 0.3333, 0.4024], ["Ga", 0.6667, 0.6667, 0.4024], ["Ga", 0.8333, 1.0, 0.4024], ["Ga", 0.6667, 0.1667, 0.4024], ["Ga", 0.8333, 0.5, 0.4024], ["Ga", 0.0, 0.8333, 0.4024], ["Ga", 1.0, 0.3333, 0.4024], ["N", 0.0, 0.5, 0.3897], ["N", 0.1667, 0.8333, 0.3897], ["N", 0.0, 0.0, 0.3897], ["N", 0.1667, 0.3333, 0.3897], ["N", 0.3333, 0.6667, 0.3897], ["N", 0.3333, 0.1667, 0.3897], ["N", 0.5, 0.5, 0.3897], ["N", 0.6667, 0.8333, 0.3897], ["N", 0.5, 0.0, 0.3897], ["N", 0.6667, 0.3333, 0.3897], ["N", 0.8333, 0.6667, 0.3897], ["N", 0.8333, 0.1667, 0.3897], ["Ga", 0.0, 0.5, 0.3508], ["Ga", 0.1667, 0.8333, 0.3508], ["Ga", 0.0, 0.0, 0.3508], ["Ga", 0.1667, 0.3333, 0.3508], ["Ga", 0.3333, 0.6667, 0.3508], ["Ga", 0.3333, 0.1667, 0.3508], ["Ga", 0.5, 0.5, 0.3508], ["Ga", 0.6667, 0.8333, 0.3508], ["Ga", 0.5, 0.0, 0.3508], ["Ga", 0.6667, 0.3333, 0.3508], ["Ga", 0.8333, 0.6667, 0.3508], ["Ga", 0.8333, 0.1667, 0.3508], ["N", 0.1667, 0.6667, 0.3381], ["N", 0.3333, 1.0, 0.3381], ["N", 0.1667, 0.1667, 0.3381], ["N", 0.3333, 0.5, 0.3381], ["N", 0.5, 0.8333, 0.3381], ["N", 0.5, 0.3333, 0.3381], ["N", 0.6667, 0.6667, 0.3381], ["N", 0.8333, 1.0, 0.3381], ["N", 0.6667, 0.1667, 0.3381], ["N", 0.8333, 0.5, 0.3381], ["N", 0.0, 0.8333, 0.3381], ["N", 1.0, 0.3333, 0.3381], ["H", 0.3333, 1.0, 0.3179], ["H", 0.1667, 0.1667, 0.3179], ["H", 0.3333, 0.5, 0.3179], ["H", 0.5, 0.8333, 0.3179], ["H", 0.6667, 0.6667, 0.3179], ["H", 0.6667, 0.1667, 0.3179], ["H", 0.8333, 0.5, 0.3179], ["H", 0.0, 0.8333, 0.3179], ["H", 1.0, 0.3333, 0.3179], ["Ga", 0.9996, 0.4984, 0.001], ["Ga", 0.1677, 0.8375, 0.9984], ["Ga", 0.0011, 0.0041, 0.0005], ["Ga", 0.1652, 0.335, 0.0021], ["Ga", 0.333, 0.6697, 0.9991], ["Ga", 0.3319, 0.1664, 0.0007], ["Ga", 0.4973, 0.5061, 0.0017], ["Ga", 0.6707, 0.8338, 0.0026], ["Ga", 0.5028, 0.9954, 0.9982], ["Ga", 0.6645, 0.3434, 0.9986], ["Ga", 0.8378, 0.6698, 0.0008], ["Ga", 0.8357, 0.1705, 0.0003], ["N", 0.1642, 0.6695, 0.0117], ["N", 0.3381, 0.0001, 0.0118], ["N", 0.1675, 0.1694, 0.0135], ["N", 0.3294, 0.503, 0.0135], ["N", 0.5021, 0.8316, 0.0133], ["N", 0.4962, 0.3356, 0.0121], ["N", 0.6702, 0.665, 0.0139], ["N", 0.8348, 0.0037, 0.0128], ["N", 0.6652, 0.1722, 0.0096], ["N", 0.8333, 0.5004, 0.0125], ["N", 0.0013, 0.8363, 0.0126], ["N", 0.9987, 0.3339, 0.0147], ["Ga", 0.1665, 0.6674, 0.0511], ["Ga", 0.3341, 0.9994, 0.051], ["Ga", 0.1668, 0.1671, 0.052], ["Ga", 0.3325, 0.5008, 0.052], ["Ga", 0.4996, 0.8328, 0.0517], ["Ga", 0.4995, 0.3334, 0.0515], ["Ga", 0.6674, 0.6662, 0.0523], ["Ga", 0.8342, 0.0009, 0.0518], ["Ga", 0.6662, 0.1673, 0.0505], ["Ga", 0.8333, 0.4998, 0.0515], ["Ga", 0.0006, 0.8337, 0.0515], ["Ga", 0.9999, 0.3334, 0.0525], ["N", 0.0, 0.5, 0.0643], ["N", 0.1667, 0.8333, 0.0643], ["N", 0.0, 0.0, 0.0643], ["N", 0.1667, 0.3333, 0.0643], ["N", 0.3333, 0.6667, 0.0643], ["N", 0.3333, 0.1667, 0.0643], ["N", 0.5, 0.5, 0.0643], ["N", 0.6667, 0.8333, 0.0643], ["N", 0.5, 0.0, 0.0643], ["N", 0.6667, 0.3333, 0.0643], ["N", 0.8333, 0.6667, 0.0643], ["N", 0.8333, 0.1667, 0.0643], ["Ga", 0.0, 0.5, 0.1031], ["Ga", 0.1667, 0.8333, 0.1031], ["Ga", 0.0, 0.0, 0.1031], ["Ga", 0.1667, 0.3333, 0.1031], ["Ga", 0.3333, 0.6667, 0.1031], ["Ga", 0.3333, 0.1667, 0.1031], ["Ga", 0.5, 0.5, 0.1031], ["Ga", 0.6667, 0.8333, 0.1031], ["Ga", 0.5, 0.0, 0.1031], ["Ga", 0.6667, 0.3333, 0.1031], ["Ga", 0.8333, 0.6667, 0.1031], ["Ga", 0.8333, 0.1667, 0.1031], ["N", 0.1667, 0.6667, 0.1159], ["N", 0.3333, 1.0, 0.1159], ["N", 0.1667, 0.1667, 0.1159], ["N", 0.3333, 0.5, 0.1159], ["N", 0.5, 0.8333, 0.1159], ["N", 0.5, 0.3333, 0.1159], ["N", 0.6667, 0.6667, 0.1159], ["N", 0.8333, 1.0, 0.1159], ["N", 0.6667, 0.1667, 0.1159], ["N", 0.8333, 0.5, 0.1159], ["N", 0.0, 0.8333, 0.1159], ["N", 1.0, 0.3333, 0.1159], ["Ga", 0.1667, 0.6667, 0.1547], ["Ga", 0.3333, 1.0, 0.1547], ["Ga", 0.1667, 0.1667, 0.1547], ["Ga", 0.3333, 0.5, 0.1547], ["Ga", 0.5, 0.8333, 0.1547], ["Ga", 0.5, 0.3333, 0.1547], ["Ga", 0.6667, 0.6667, 0.1547], ["Ga", 0.8333, 1.0, 0.1547], ["Ga", 0.6667, 0.1667, 0.1547], ["Ga", 0.8333, 0.5, 0.1547], ["Ga", 0.0, 0.8333, 0.1547], ["Ga", 1.0, 0.3333, 0.1547], ["N", 0.0, 0.5, 0.1674], ["N", 0.1667, 0.8333, 0.1674], ["N", 0.0, 0.0, 0.1674], ["N", 0.1667, 0.3333, 0.1674], ["N", 0.3333, 0.6667, 0.1674], ["N", 0.3333, 0.1667, 0.1674], ["N", 0.5, 0.5, 0.1674], ["N", 0.6667, 0.8333, 0.1674], ["N", 0.5, 0.0, 0.1674], ["N", 0.6667, 0.3333, 0.1674], ["N", 0.8333, 0.6667, 0.1674], ["N", 0.8333, 0.1667, 0.1674], ["Ga", 0.0, 0.5, 0.2063], ["Ga", 0.1667, 0.8333, 0.2063], ["Ga", 0.0, 0.0, 0.2063], ["Ga", 0.1667, 0.3333, 0.2063], ["Ga", 0.3333, 0.6667, 0.2063], ["Ga", 0.3333, 0.1667, 0.2063], ["Ga", 0.5, 0.5, 0.2063], ["Ga", 0.6667, 0.8333, 0.2063], ["Ga", 0.5, 0.0, 0.2063], ["Ga", 0.6667, 0.3333, 0.2063], ["Ga", 0.8333, 0.6667, 0.2063], ["Ga", 0.8333, 0.1667, 0.2063], ["N", 0.1667, 0.6667, 0.219], ["N", 0.3333, 1.0, 0.219], ["N", 0.1667, 0.1667, 0.219], ["N", 0.3333, 0.5, 0.219], ["N", 0.5, 0.8333, 0.219], ["N", 0.5, 0.3333, 0.219], ["N", 0.6667, 0.6667, 0.219], ["N", 0.8333, 1.0, 0.219], ["N", 0.6667, 0.1667, 0.219], ["N", 0.8333, 0.5, 0.219], ["N", 0.0, 0.8333, 0.219], ["N", 1.0, 0.3333, 0.219], ["H", 0.3333, 1.0, 0.2392], ["H", 0.1667, 0.1667, 0.2392], ["H", 0.3333, 0.5, 0.2392], ["H", 0.5, 0.8333, 0.2392], ["H", 0.6667, 0.6667, 0.2392], ["H", 0.6667, 0.1667, 0.2392], ["H", 0.8333, 0.5, 0.2392], ["H", 0.0, 0.8333, 0.2392], ["H", 1.0, 0.3333, 0.2392], ["O", 0.1794, 0.244, 0.6793], ["O", 0.3282, 0.5022, 0.6329], ["O", 0.8174, 0.118, 0.5919], ["P", 0.3349, 0.6302, 0.6414], ["O", 0.4214, 0.4063, 0.8102], ["O", 0.1013, 0.4067, 0.8802], ["O", 0.7005, 0.4958, 0.6302], ["P", 0.7419, 0.3483, 0.9096], ["O", 0.5047, 0.0189, 0.5949], ["P", 0.2968, 0.3621, 0.698], ["O", 0.0326, 0.9868, 0.6636], ["O", 0.0387, 0.0184, 0.9644], ["P", 0.4245, 0.831, 0.9451], ["P", 0.2676, 0.6134, 0.7004], ["O", 0.1473, 0.3549, 0.9657], ["O", 0.098, 0.2619, 0.759], ["O", 0.4075, 0.6923, 0.717], ["P", 0.1698, 0.0199, 0.9539], ["O", 0.1585, 0.6458, 0.7051], ["P", 0.5572, 0.0219, 0.6912], ["O", 0.9386, 0.1916, 0.6376], ["O", 0.218, 0.1501, 0.8173], ["O", 0.0412, 0.0343, 0.5939], ["P", 0.8191, 0.0675, 0.7954], ["O", 0.5857, 0.8937, 0.6871], ["P", 0.5437, 0.8406, 0.7184], ["O", 0.7052, 0.812, 0.9669], ["O", 0.161, 0.3231, 0.8391], ["O", 0.6584, 0.6995, 0.629], ["O", 0.5182, 0.7548, 0.9337], ["O", 0.9677, 0.0996, 0.7205], ["Ta", 0.6464, 0.239, 0.8011], ["O", 0.2987, 0.2361, 0.7716], ["P", 0.3566, 0.2607, 0.8024], ["O", 0.3388, 0.4821, 0.7572], ["O", 0.8561, 0.6561, 0.9631], ["O", 0.459, 0.9135, 0.8168], ["O", 0.405, 0.7701, 0.8669], ["O", 0.3047, 0.1202, 0.6682], ["O", 0.2106, 0.6558, 0.6314], ["O", 0.3047, 0.1681, 0.592], ["O", 0.1757, 0.0393, 0.9232], ["O", 0.6538, 0.2823, 0.8399], ["O", 0.9817, 0.4526, 0.9648], ["O", 0.6315, 0.3213, 0.8882], ["O", 0.4467, 0.1894, 0.8019], ["Ta", 0.3853, 0.8967, 0.8515], ["P", 0.0402, 0.8053, 0.8582], ["O", 0.4218, 0.9779, 0.6728], ["O", 0.3364, 0.6607, 0.6713], ["O", 0.4945, 0.9584, 0.7201], ["O", 0.1199, 0.1064, 0.8789], ["O", 0.4796, 0.1531, 0.6343], ["P", 0.8128, 0.1169, 0.6221], ["O", 0.4407, 0.8023, 0.7709], ["O", 0.477, 0.7731, 0.633], ["O", 0.1697, 0.2982, 0.5921], ["O", 0.6969, 0.1599, 0.6286], ["O", 0.5275, 0.9552, 0.9633], ["O", 0.3193, 0.7146, 0.9641], ["O", 0.9396, 0.1787, 0.8565], ["P", 0.5443, 0.2303, 0.8623], ["P", 0.7348, 0.5458, 0.9471], ["O", 0.886, 0.1911, 0.9646], ["O", 0.9324, 0.6594, 0.8574], ["P", 0.5884, 0.6942, 0.9512], ["O", 0.2495, 0.9223, 0.6354], ["O", 0.6124, 0.8135, 0.5902], ["O", 0.3742, 0.8676, 0.9216], ["O", 0.5709, 0.0679, 0.7781], ["P", 0.0366, 0.4492, 0.9028], ["O", 0.195, 0.1888, 0.6328], ["O", 0.2729, 0.2813, 0.7248], ["O", 0.654, 0.6192, 0.9342], ["O", 0.9179, 0.9461, 0.9102], ["O", 0.807, 0.6801, 0.5933], ["O", 0.8779, 0.3901, 0.8931], ["O", 0.5472, 0.5122, 0.5933], ["O", 0.779, 0.5018, 0.9213], ["O", 0.1069, 0.5917, 0.9122], ["O", 0.0128, 0.9125, 0.8433], ["P", 0.6194, 0.8073, 0.6198], ["O", 0.4356, 0.4374, 0.6867], ["O", 0.6729, 0.9299, 0.7976], ["O", 0.5102, 0.0756, 0.8683], ["O", 0.7268, 0.9522, 0.6311], ["O", 0.7225, 0.3856, 0.782], ["P", 0.1775, 0.6554, 0.6008], ["O", 0.0753, 0.866, 0.8882], ["P", 0.2595, 0.3315, 0.7548], ["Ta", 0.0668, 0.1135, 0.8408], ["O", 0.1683, 0.8853, 0.9624], ["O", 0.9247, 0.0496, 0.812], ["O", 0.4201, 0.2429, 0.8595], ["O", 0.8968, 0.2755, 0.7369], ["O", 0.8037, 0.1903, 0.8042], ["O", 0.6405, 0.4209, 0.9645], ["P", 0.9515, 0.1804, 0.7421], ["O", 0.6556, 0.8484, 0.7342], ["O", 0.6286, 0.2809, 0.5939], ["O", 0.0134, 0.3326, 0.9248], ["O", 0.8601, 0.0718, 0.7661], ["O", 0.0483, 0.5163, 0.593], ["P", 0.3546, 0.0319, 0.6517], ["O", 0.6655, 0.1649, 0.6873], ["O", 0.7069, 0.2471, 0.9308], ["O", 0.4798, 0.576, 0.9684], ["O", 0.2221, 0.4541, 0.7024], ["O", 0.3125, 0.671, 0.5889], ["O", 0.3048, 0.1485, 0.9641], ["P", 0.5253, 0.9196, 0.7883], ["P", 0.1742, 0.1698, 0.6023], ["P", 0.6796, 0.5823, 0.6113], ["O", 0.988, 0.4213, 0.8373], ["P", 0.5755, 0.1533, 0.6114], ["O", 0.1554, 0.7759, 0.5926], ["P", 0.0061, 0.333, 0.9557], ["P", 0.0567, 0.9888, 0.8999], ["O", 0.1912, 0.84, 0.849], ["P", 0.0387, 0.3388, 0.8507], ["P", 0.1595, 0.1195, 0.6617]]}, "structure_after_r2scan": {"lattice_angstrom": [[9.567, 5.524, 0.0], [-9.567, 5.524, 0.0], [0.0, 0.0, 50.362]], "sites_fractional": [["Ga", 0.0021, 0.5006, 0.5571], ["Ga", 0.1661, 0.8288, 0.5568], ["Ga", 0.0041, 0.0026, 0.558], ["Ga", 0.1682, 0.3325, 0.5564], ["Ga", 0.3337, 0.6666, 0.5535], ["Ga", 0.3306, 0.167, 0.5562], ["Ga", 0.5041, 0.5017, 0.5579], ["Ga", 0.6634, 0.8318, 0.5556], ["Ga", 0.4997, 0.0009, 0.5576], ["Ga", 0.6632, 0.3276, 0.5575], ["Ga", 0.8293, 0.6674, 0.5583], ["Ga", 0.8333, 0.1626, 0.5564], ["N", 0.1642, 0.6642, 0.5422], ["N", 0.3321, 0.9991, 0.5452], ["N", 0.1654, 0.1659, 0.5428], ["N", 0.3364, 0.4987, 0.5446], ["N", 0.4995, 0.8372, 0.5436], ["N", 0.5004, 0.3327, 0.5448], ["N", 0.6658, 0.6677, 0.5436], ["N", 0.8347, 0.9963, 0.5447], ["N", 0.6675, 0.1648, 0.5443], ["N", 0.8313, 0.4983, 0.5465], ["N", 0.9996, 0.8326, 0.546], ["N", 0.9994, 0.3321, 0.5452], ["Ga", 0.1658, 0.6664, 0.5045], ["Ga", 0.3332, 0.9998, 0.5058], ["Ga", 0.1662, 0.1663, 0.5049], ["Ga", 0.3342, 0.4991, 0.5055], ["Ga", 0.5003, 0.8348, 0.505], ["Ga", 0.5001, 0.3336, 0.5058], ["Ga", 0.6664, 0.6665, 0.5053], ["Ga", 0.8341, 0.9993, 0.5056], ["Ga", 0.6665, 0.1663, 0.5055], ["Ga", 0.833, 0.5, 0.5063], ["Ga", 0.9998, 0.8334, 0.5062], ["Ga", 0.0001, 0.3334, 0.5057], ["N", 0.0, 0.5, 0.4928], ["N", 0.1667, 0.8333, 0.4928], ["N", 0.0, 0.0, 0.4928], ["N", 0.1667, 0.3333, 0.4928], ["N", 0.3333, 0.6667, 0.4928], ["N", 0.3333, 0.1667, 0.4928], ["N", 0.5, 0.5, 0.4928], ["N", 0.6667, 0.8333, 0.4928], ["N", 0.5, 0.0, 0.4928], ["N", 0.6667, 0.3333, 0.4928], ["N", 0.8333, 0.6667, 0.4928], ["N", 0.8333, 0.1667, 0.4928], ["Ga", 0.0, 0.5, 0.454], ["Ga", 0.1667, 0.8333, 0.454], ["Ga", 0.0, 0.0, 0.454], ["Ga", 0.1667, 0.3333, 0.454], ["Ga", 0.3333, 0.6667, 0.454], ["Ga", 0.3333, 0.1667, 0.454], ["Ga", 0.5, 0.5, 0.454], ["Ga", 0.6667, 0.8333, 0.454], ["Ga", 0.5, 0.0, 0.454], ["Ga", 0.6667, 0.3333, 0.454], ["Ga", 0.8333, 0.6667, 0.454], ["Ga", 0.8333, 0.1667, 0.454], ["N", 0.1667, 0.6667, 0.4413], ["N", 0.3333, 1.0, 0.4413], ["N", 0.1667, 0.1667, 0.4413], ["N", 0.3333, 0.5, 0.4413], ["N", 0.5, 0.8333, 0.4413], ["N", 0.5, 0.3333, 0.4413], ["N", 0.6667, 0.6667, 0.4413], ["N", 0.8333, 1.0, 0.4413], ["N", 0.6667, 0.1667, 0.4413], ["N", 0.8333, 0.5, 0.4413], ["N", 0.0, 0.8333, 0.4413], ["N", 1.0, 0.3333, 0.4413], ["Ga", 0.1667, 0.6667, 0.4024], ["Ga", 0.3333, 1.0, 0.4024], ["Ga", 0.1667, 0.1667, 0.4024], ["Ga", 0.3333, 0.5, 0.4024], ["Ga", 0.5, 0.8333, 0.4024], ["Ga", 0.5, 0.3333, 0.4024], ["Ga", 0.6667, 0.6667, 0.4024], ["Ga", 0.8333, 1.0, 0.4024], ["Ga", 0.6667, 0.1667, 0.4024], ["Ga", 0.8333, 0.5, 0.4024], ["Ga", 0.0, 0.8333, 0.4024], ["Ga", 1.0, 0.3333, 0.4024], ["N", 0.0, 0.5, 0.3897], ["N", 0.1667, 0.8333, 0.3897], ["N", 0.0, 0.0, 0.3897], ["N", 0.1667, 0.3333, 0.3897], ["N", 0.3333, 0.6667, 0.3897], ["N", 0.3333, 0.1667, 0.3897], ["N", 0.5, 0.5, 0.3897], ["N", 0.6667, 0.8333, 0.3897], ["N", 0.5, 0.0, 0.3897], ["N", 0.6667, 0.3333, 0.3897], ["N", 0.8333, 0.6667, 0.3897], ["N", 0.8333, 0.1667, 0.3897], ["Ga", 0.0, 0.5, 0.3508], ["Ga", 0.1667, 0.8333, 0.3508], ["Ga", 0.0, 0.0, 0.3508], ["Ga", 0.1667, 0.3333, 0.3508], ["Ga", 0.3333, 0.6667, 0.3508], ["Ga", 0.3333, 0.1667, 0.3508], ["Ga", 0.5, 0.5, 0.3508], ["Ga", 0.6667, 0.8333, 0.3508], ["Ga", 0.5, 0.0, 0.3508], ["Ga", 0.6667, 0.3333, 0.3508], ["Ga", 0.8333, 0.6667, 0.3508], ["Ga", 0.8333, 0.1667, 0.3508], ["N", 0.1667, 0.6667, 0.3381], ["N", 0.3333, 1.0, 0.3381], ["N", 0.1667, 0.1667, 0.3381], ["N", 0.3333, 0.5, 0.3381], ["N", 0.5, 0.8333, 0.3381], ["N", 0.5, 0.3333, 0.3381], ["N", 0.6667, 0.6667, 0.3381], ["N", 0.8333, 1.0, 0.3381], ["N", 0.6667, 0.1667, 0.3381], ["N", 0.8333, 0.5, 0.3381], ["N", 0.0, 0.8333, 0.3381], ["N", 1.0, 0.3333, 0.3381], ["H", 0.3333, 1.0, 0.3179], ["H", 0.1667, 0.1667, 0.3179], ["H", 0.3333, 0.5, 0.3179], ["H", 0.5, 0.8333, 0.3179], ["H", 0.6667, 0.6667, 0.3179], ["H", 0.6667, 0.1667, 0.3179], ["H", 0.8333, 0.5, 0.3179], ["H", 0.0, 0.8333, 0.3179], ["H", 1.0, 0.3333, 0.3179], ["Ga", 0.9996, 0.4977, 0.0009], ["Ga", 0.1683, 0.8373, 0.9983], ["Ga", 0.0021, 0.0039, 0.0003], ["Ga", 0.1657, 0.3353, 0.0019], ["Ga", 0.3339, 0.6697, 0.9988], ["Ga", 0.3322, 0.1664, 0.0006], ["Ga", 0.4983, 0.5063, 0.0013], ["Ga", 0.6711, 0.8339, 0.0023], ["Ga", 0.5026, 0.9955, 0.998], ["Ga", 0.6645, 0.3441, 0.9982], ["Ga", 0.8381, 0.6697, 0.0002], ["Ga", 0.8359, 0.1699, 0.0003], ["N", 0.1647, 0.6692, 0.0117], ["N", 0.3384, 0.0002, 0.012], ["N", 0.168, 0.1698, 0.0136], ["N", 0.3303, 0.5032, 0.0134], ["N", 0.5029, 0.8321, 0.0133], ["N", 0.4964, 0.3358, 0.0121], ["N", 0.671, 0.6654, 0.0138], ["N", 0.8356, 0.0032, 0.0129], ["N", 0.6656, 0.1723, 0.0097], ["N", 0.8336, 0.5006, 0.0124], ["N", 0.0016, 0.8357, 0.0125], ["N", 0.9991, 0.3337, 0.0149], ["Ga", 0.1665, 0.6674, 0.0508], ["Ga", 0.3341, 0.9994, 0.0509], ["Ga", 0.1668, 0.1673, 0.0519], ["Ga", 0.3325, 0.5009, 0.0518], ["Ga", 0.4997, 0.8329, 0.0516], ["Ga", 0.4994, 0.3335, 0.0513], ["Ga", 0.6676, 0.6662, 0.052], ["Ga", 0.8343, 0.0009, 0.0517], ["Ga", 0.666, 0.1675, 0.0503], ["Ga", 0.8333, 0.4999, 0.0513], ["Ga", 0.0004, 0.8335, 0.0513], ["Ga", 0.0, 0.3335, 0.0524], ["N", 0.0, 0.5, 0.0643], ["N", 0.1667, 0.8333, 0.0643], ["N", 0.0, 0.0, 0.0643], ["N", 0.1667, 0.3333, 0.0643], ["N", 0.3333, 0.6667, 0.0643], ["N", 0.3333, 0.1667, 0.0643], ["N", 0.5, 0.5, 0.0643], ["N", 0.6667, 0.8333, 0.0643], ["N", 0.5, 0.0, 0.0643], ["N", 0.6667, 0.3333, 0.0643], ["N", 0.8333, 0.6667, 0.0643], ["N", 0.8333, 0.1667, 0.0643], ["Ga", 0.0, 0.5, 0.1031], ["Ga", 0.1667, 0.8333, 0.1031], ["Ga", 0.0, 0.0, 0.1031], ["Ga", 0.1667, 0.3333, 0.1031], ["Ga", 0.3333, 0.6667, 0.1031], ["Ga", 0.3333, 0.1667, 0.1031], ["Ga", 0.5, 0.5, 0.1031], ["Ga", 0.6667, 0.8333, 0.1031], ["Ga", 0.5, 0.0, 0.1031], ["Ga", 0.6667, 0.3333, 0.1031], ["Ga", 0.8333, 0.6667, 0.1031], ["Ga", 0.8333, 0.1667, 0.1031], ["N", 0.1667, 0.6667, 0.1159], ["N", 0.3333, 1.0, 0.1159], ["N", 0.1667, 0.1667, 0.1159], ["N", 0.3333, 0.5, 0.1159], ["N", 0.5, 0.8333, 0.1159], ["N", 0.5, 0.3333, 0.1159], ["N", 0.6667, 0.6667, 0.1159], ["N", 0.8333, 1.0, 0.1159], ["N", 0.6667, 0.1667, 0.1159], ["N", 0.8333, 0.5, 0.1159], ["N", 0.0, 0.8333, 0.1159], ["N", 1.0, 0.3333, 0.1159], ["Ga", 0.1667, 0.6667, 0.1547], ["Ga", 0.3333, 1.0, 0.1547], ["Ga", 0.1667, 0.1667, 0.1547], ["Ga", 0.3333, 0.5, 0.1547], ["Ga", 0.5, 0.8333, 0.1547], ["Ga", 0.5, 0.3333, 0.1547], ["Ga", 0.6667, 0.6667, 0.1547], ["Ga", 0.8333, 1.0, 0.1547], ["Ga", 0.6667, 0.1667, 0.1547], ["Ga", 0.8333, 0.5, 0.1547], ["Ga", 0.0, 0.8333, 0.1547], ["Ga", 1.0, 0.3333, 0.1547], ["N", 0.0, 0.5, 0.1674], ["N", 0.1667, 0.8333, 0.1674], ["N", 0.0, 0.0, 0.1674], ["N", 0.1667, 0.3333, 0.1674], ["N", 0.3333, 0.6667, 0.1674], ["N", 0.3333, 0.1667, 0.1674], ["N", 0.5, 0.5, 0.1674], ["N", 0.6667, 0.8333, 0.1674], ["N", 0.5, 0.0, 0.1674], ["N", 0.6667, 0.3333, 0.1674], ["N", 0.8333, 0.6667, 0.1674], ["N", 0.8333, 0.1667, 0.1674], ["Ga", 0.0, 0.5, 0.2063], ["Ga", 0.1667, 0.8333, 0.2063], ["Ga", 0.0, 0.0, 0.2063], ["Ga", 0.1667, 0.3333, 0.2063], ["Ga", 0.3333, 0.6667, 0.2063], ["Ga", 0.3333, 0.1667, 0.2063], ["Ga", 0.5, 0.5, 0.2063], ["Ga", 0.6667, 0.8333, 0.2063], ["Ga", 0.5, 0.0, 0.2063], ["Ga", 0.6667, 0.3333, 0.2063], ["Ga", 0.8333, 0.6667, 0.2063], ["Ga", 0.8333, 0.1667, 0.2063], ["N", 0.1667, 0.6667, 0.219], ["N", 0.3333, 1.0, 0.219], ["N", 0.1667, 0.1667, 0.219], ["N", 0.3333, 0.5, 0.219], ["N", 0.5, 0.8333, 0.219], ["N", 0.5, 0.3333, 0.219], ["N", 0.6667, 0.6667, 0.219], ["N", 0.8333, 1.0, 0.219], ["N", 0.6667, 0.1667, 0.219], ["N", 0.8333, 0.5, 0.219], ["N", 0.0, 0.8333, 0.219], ["N", 1.0, 0.3333, 0.219], ["H", 0.3333, 1.0, 0.2392], ["H", 0.1667, 0.1667, 0.2392], ["H", 0.3333, 0.5, 0.2392], ["H", 0.5, 0.8333, 0.2392], ["H", 0.6667, 0.6667, 0.2392], ["H", 0.6667, 0.1667, 0.2392], ["H", 0.8333, 0.5, 0.2392], ["H", 0.0, 0.8333, 0.2392], ["H", 1.0, 0.3333, 0.2392], ["O", 0.1977, 0.2727, 0.6798], ["O", 0.3283, 0.5173, 0.6387], ["O", 0.8094, 0.119, 0.592], ["P", 0.333, 0.6472, 0.6448], ["O", 0.4204, 0.4052, 0.8148], ["O", 0.0973, 0.4048, 0.8808], ["O", 0.6888, 0.4931, 0.6306], ["P", 0.7361, 0.3412, 0.9109], ["O", 0.5016, 0.0252, 0.595], ["P", 0.3121, 0.3834, 0.7005], ["O", 0.0406, 0.0119, 0.667], ["O", 0.0423, 0.0199, 0.9646], ["P", 0.4216, 0.831, 0.9448], ["P", 0.2929, 0.6429, 0.7045], ["O", 0.1478, 0.3553, 0.9657], ["O", 0.121, 0.3026, 0.764], ["O", 0.45, 0.719, 0.7142], ["P", 0.1725, 0.0201, 0.9537], ["O", 0.1977, 0.6803, 0.7162], ["P", 0.5626, 0.051, 0.6924], ["O", 0.94, 0.2006, 0.6366], ["O", 0.214, 0.1489, 0.8172], ["O", 0.0423, 0.0428, 0.5945], ["P", 0.822, 0.0745, 0.796], ["O", 0.6109, 0.9377, 0.6876], ["P", 0.5687, 0.8758, 0.7188], ["O", 0.7043, 0.814, 0.9667], ["O", 0.1599, 0.319, 0.8401], ["O", 0.6518, 0.7006, 0.6296], ["O", 0.5162, 0.7561, 0.9335], ["O", 0.9791, 0.1962, 0.7218], ["Ta", 0.6476, 0.2454, 0.8028], ["O", 0.3115, 0.2553, 0.773], ["P", 0.3576, 0.2644, 0.8044], ["O", 0.3716, 0.5062, 0.7576], ["O", 0.8541, 0.6561, 0.9626], ["O", 0.466, 0.9238, 0.8141], ["O", 0.4065, 0.7566, 0.8624], ["O", 0.3135, 0.14, 0.6687], ["O", 0.2106, 0.6675, 0.6317], ["O", 0.305, 0.1739, 0.5924], ["O", 0.1791, 0.0407, 0.9233], ["O", 0.6476, 0.2771, 0.8422], ["O", 0.9786, 0.4477, 0.9651], ["O", 0.6182, 0.3006, 0.8907], ["O", 0.4461, 0.1917, 0.8033], ["Ta", 0.3937, 0.8921, 0.8495], ["P", 0.0503, 0.8059, 0.8582], ["O", 0.4275, 0.9944, 0.6728], ["O", 0.3223, 0.6909, 0.6732], ["O", 0.5005, 0.9782, 0.7206], ["O", 0.1116, 0.1029, 0.8798], ["O", 0.4811, 0.1651, 0.6338], ["P", 0.8113, 0.1196, 0.6223], ["O", 0.4468, 0.8243, 0.7667], ["O", 0.4785, 0.7855, 0.6345], ["O", 0.173, 0.3067, 0.5924], ["O", 0.6909, 0.1554, 0.6296], ["O", 0.5242, 0.9552, 0.9631], ["O", 0.3179, 0.7152, 0.9642], ["O", 0.9366, 0.1761, 0.8569], ["P", 0.5389, 0.2059, 0.8642], ["P", 0.7315, 0.5464, 0.9467], ["O", 0.8882, 0.1871, 0.9651], ["O", 0.9452, 0.6592, 0.8577], ["P", 0.5873, 0.6964, 0.9509], ["O", 0.2495, 0.9371, 0.6365], ["O", 0.6075, 0.817, 0.5911], ["O", 0.3696, 0.8668, 0.9216], ["O", 0.5818, 0.0859, 0.7767], ["P", 0.0303, 0.4453, 0.903], ["O", 0.1966, 0.1995, 0.6334], ["O", 0.2722, 0.2968, 0.7266], ["O", 0.6513, 0.6206, 0.934], ["O", 0.9193, 0.9343, 0.9121], ["O", 0.7994, 0.6793, 0.5938], ["O", 0.8698, 0.3819, 0.8939], ["O", 0.5389, 0.5158, 0.5938], ["O", 0.7701, 0.4975, 0.921], ["O", 0.0969, 0.5853, 0.9137], ["O", 0.0183, 0.911, 0.8436], ["P", 0.6167, 0.8117, 0.6207], ["O", 0.4538, 0.4515, 0.6907], ["O", 0.6766, 0.9359, 0.7936], ["O", 0.5273, 0.0594, 0.8693], ["O", 0.7322, 0.9556, 0.6312], ["O", 0.7236, 0.4008, 0.7867], ["P", 0.1793, 0.6608, 0.6012], ["O", 0.0826, 0.8669, 0.8884], ["P", 0.277, 0.3567, 0.7571], ["Ta", 0.0631, 0.1081, 0.8411], ["O", 0.1699, 0.8853, 0.9626], ["O", 0.9178, 0.0428, 0.813], ["O", 0.4024, 0.1958, 0.8622], ["O", 0.9155, 0.3404, 0.7537], ["O", 0.7984, 0.1871, 0.8077], ["O", 0.6366, 0.4255, 0.9651], ["P", 0.9691, 0.2448, 0.7485], ["O", 0.6854, 0.895, 0.7344], ["O", 0.6388, 0.287, 0.5942], ["O", 0.0095, 0.3275, 0.925], ["O", 0.884, 0.1055, 0.7678], ["O", 0.0456, 0.5248, 0.5937], ["P", 0.3575, 0.0471, 0.6524], ["O", 0.6559, 0.199, 0.6893], ["O", 0.7104, 0.2516, 0.9338], ["O", 0.4798, 0.58, 0.9687], ["O", 0.246, 0.484, 0.7034], ["O", 0.3101, 0.6659, 0.5895], ["O", 0.3078, 0.1482, 0.9642], ["P", 0.5319, 0.9344, 0.7855], ["P", 0.176, 0.178, 0.6032], ["P", 0.6714, 0.5826, 0.6119], ["O", 0.9891, 0.4195, 0.8376], ["P", 0.5762, 0.1587, 0.6117], ["O", 0.1656, 0.7859, 0.5926], ["P", 0.0052, 0.3299, 0.9556], ["P", 0.0562, 0.9835, 0.9002], ["O", 0.2026, 0.846, 0.8494], ["P", 0.0371, 0.3354, 0.851], ["P", 0.1686, 0.142, 0.6636]]}, "definitions": "The barrier for holes is the channel's valence edge less the insulator's, and that for electrons is the insulator's conduction edge less the channel's. By our own rule, the glass's valence edge passes over one filled level for every 20 anions, which in oxides usually puts it 0.2 to 0.7 eV under the highest, and with nitrogen can put it further. Its conduction edge passes over up to as many empty levels that are spread over fewer than ten atoms.", "notes_on_the_results": {"why_null": "Most of this design's stacks have no gap, so charge can cross their interfaces and pin the line-up. The mean barriers are left null, as are those of each stack with no gap."}, "run_times": ["r²SCAN and HSE06 on the channel's crystal (4 atoms): 11 s on 16 vCPUs (Intel Xeon).", "melt, quench and vibrations of the glass with PET-MAD, 6 runs (105 atoms): 2,203 to 3,036 s each on 4 vCPUs (AMD EPYC).", "r²SCAN relaxation of the glass in the DFT code, 6 runs (105 atoms): 554 to 1,867 s each on 16 vCPUs (AMD EPYC, Intel Xeon).", "levels of the glass in the DFT code, once with HSE06 and twice with dielectric-dependent PBE0, 6 runs (105 atoms): 266 to 428 s each on 16 vCPUs (AMD EPYC).", "melt and quench of the insulator on the channel with PET-MAD, 10 runs (289 atoms): 848 to 1,522 s each on 16 vCPUs (AMD EPYC, Intel Xeon).", "r²SCAN relaxation of the stack in the DFT code, 10 runs (379 atoms): 625 to 2,402 s each on 16 vCPUs (AMD EPYC, Intel Xeon)."]}